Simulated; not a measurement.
{"formula": "Sr4CdZn", "space_group": "P4/mmm", "property": "electric field gradients and quadrupole couplings", "method": {"name": "r²SCAN", "program": "dft", "known_error": "In our tests on 74 crystals, 83 quadrupole couplings of various elements lay typically 10% from the measured ones, and within 25% four times in five, though small ones can be far off."}, "notes": ["The gradients are for atoms at rest. Vzz is the tensor's principal value of largest size. A coupling is the size of eQVzz/h, for the isotope's tabulated quadrupole moment Q (Stone, IAEA, INDC(NDS)-0833, 2021). A site's number counts its element's sites in the structure's order."], "caution": "Some of these results are doubtful; see the notes after them.", "values": {"sites": {"Sr1": {"Vzz_1e21_V_per_m2": 0.78, "asymmetry": 0.0, "isotope": "87Sr", "quadrupole_coupling_size_MHz": 5.78, "highest_NQR_line_MHz": 0.963}, "Sr2": {"Vzz_1e21_V_per_m2": -0.17, "asymmetry": 0.0, "isotope": "87Sr", "quadrupole_coupling_size_MHz": 1.23, "highest_NQR_line_MHz": 0.204}, "Cd": {"Vzz_1e21_V_per_m2": -0.5, "asymmetry": 0.0}, "Zn": {"Vzz_1e21_V_per_m2": 0.35, "asymmetry": 0.0, "Vzz_axis": "along c", "isotope": "67Zn", "quadrupole_coupling_size_MHz": 1.04, "highest_NQR_line_MHz": 0.312}}}, "structure": {"cell": {"a": 4.016, "c": 14.489}, "sites": [["Sr", "2g", 0, 0, 0.372], ["Sr", "2h", 0.5, 0.5, 0.1371], ["Cd", "1a", 0, 0, 0], ["Zn", "1d", 0.5, 0.5, 0.5]], "relaxed_in": "r²SCAN", "starting_structure": "a calculated one from the Open Quantum Materials Database"}, "ground_state": {"method": "r²SCAN", "program": "dft", "energy_above_hull_meV_per_atom": 7, "magnetic_order": "none"}, "notes_on_the_results": {"notes": ["At Zn, a coarser mesh of k-points changes the gradient by 21%.", "At Sr1, Sr2 and Cd, a coarser mesh of k-points may change the gradient by up to a quarter, or by 0.04 × 10²¹ V/m² where it is small."]}, "run_times": {"this_property": ["r²SCAN single point with electric field gradients (6 atoms, 1,600 k-points): 8 s on 16 vCPUs (Intel Xeon).", "r²SCAN single point with electric field gradients (6 atoms, 768 k-points): 35 s on 4 vCPUs (Intel Xeon).", "Together these used 4.5 vCPU-minutes."]}}